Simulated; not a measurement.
{"material": "amorphous Hf₀.₇Al₀.₃O₁.₈₅ on monolayer MoS₂", "family": "amorphous insulators on monolayer channels", "design": {"channel": "MoS2", "host": "Hf", "guest": "Al", "share": 0.3, "nitrogen": 0}, "what": "one cell of amorphous Hf₀.₇Al₀.₃O₁.₈₅", "formula": "Al12Hf28O74", "method": "Quenched from the melt with the learned potential PET-MAD, which also gave the vibrations, and relaxed with its cell in r²SCAN (our DFT code). The gap with vibrations is from one snapshot, so its difference from the gap at rest is noisy. A gap is at Γ. It passes over one filled level for every 20 anions, and up to as many empty ones that are spread over fewer than ten atoms. The optical permittivity is from r²SCAN in VASP.", "check_against_measurements": {"summary": "This method failed its check, against 20 barriers for holes by photoemission on MoS₂ and WS₂ of one or more layers. A change of insulator was 1.31 eV off (root mean square), where 0.5 was allowed and predicting no change gives 1.28. The values were 1.0 eV off, and the worst, one each of TiO₂ and ZnO, 2.5 eV. Three changes of channel on silica were 0.95 eV off, against 0.57. Six conduction edges by internal photoemission were from 0.4 eV too low to 1.4 eV too high. These figures are from before hydrogen was tethered to the anions in the melt. The channel's gap, which the barrier for electrons subtracts, is unchecked, as are the density, the permittivity and the bonds.", "properties": {}}, "caveats": ["By our own rule, a cell is partly crystallised if its cations' strongest Bragg peak is over half a perfect crystal's. Glassy ones have 0.15 to 0.4 of it, and some lie between.", "The hybrid's gaps of these glasses can miss those of real films by about 2 eV either way. Silica's is 9.9 eV against a measured 8.9 (Afanas'ev and Stesmans, 2000)."], "quench_ps": 13.8, "partly_crystallised": false, "density_g_cm3": 7.536, "optical_permittivity_zz": 3.774, "gap_ev": {"r2scan": 4.39, "hse06": 5.488, "dielectric_dependent_pbe0": 6.4, "dielectric_dependent_pbe0_with_vibrations": 5.929}, "cations": {"Al": {"anions_around": 4.25, "median_bond_angstrom": 1.782}, "Hf": {"anions_around": 6.607, "median_bond_angstrom": 2.119}}, "largest_force_left_ev_angstrom": 0.018, "structure_from_learned_potential": {"lattice_angstrom": [[11.292, 0.0, 0.0], [0.0, 11.292, 0.0], [0.0, 0.0, 11.292]], "sites_fractional": [["O", 0.7254, 0.2926, 0.2436], ["O", 0.289, 0.9547, 0.1613], ["O", 0.1308, 0.3225, 0.6651], ["Hf", 0.3873, 0.0778, 0.0574], ["Al", 0.3795, 0.3338, 0.9016], ["O", 0.4792, 0.1033, 0.5703], ["O", 0.9744, 0.0592, 0.6953], ["Hf", 0.8954, 0.3336, 0.1922], ["Hf", 0.0101, 0.9045, 0.6037], ["O", 0.5453, 0.6604, 0.4205], ["Al", 0.3965, 0.6388, 0.4651], ["O", 0.7839, 0.5057, 0.8388], ["O", 0.9623, 0.9231, 0.9864], ["Al", 0.4658, 0.391, 0.3811], ["Hf", 0.4297, 0.5707, 0.116], ["Al", 0.6367, 0.5618, 0.33], ["Hf", 0.8643, 0.6017, 0.6992], ["O", 0.1389, 0.7721, 0.5532], ["Hf", 0.8375, 0.853, 0.3355], ["O", 0.0372, 0.2727, 0.8578], ["O", 0.3712, 0.9564, 0.7139], ["O", 0.3156, 0.7095, 0.3512], ["Hf", 0.2873, 0.3851, 0.5939], ["Hf", 0.0419, 0.0729, 0.3493], ["O", 0.9648, 0.6871, 0.046], ["O", 0.5504, 0.8501, 0.5955], ["O", 0.211, 0.1052, 0.757], ["Al", 0.6339, 0.7405, 0.5207], ["O", 0.3955, 0.2522, 0.3749], ["Hf", 0.0099, 0.39, 0.5336], ["O", 0.9625, 0.7504, 0.4093], ["O", 0.9081, 0.182, 0.311], ["O", 0.7125, 0.9983, 0.6635], ["O", 0.0381, 0.6485, 0.7371], ["O", 0.3934, 0.484, 0.4883], ["Hf", 0.8674, 0.3386, 0.8849], ["Hf", 0.8232, 0.1412, 0.6486], ["O", 0.6109, 0.4276, 0.3995], ["O", 0.2547, 0.9227, 0.3828], ["O", 0.0862, 0.6273, 0.2702], ["O", 0.1718, 0.3936, 0.4447], ["O", 0.9159, 0.9778, 0.4483], ["O", 0.2884, 0.7571, 0.7942], ["Hf", 0.1172, 0.2344, 0.0187], ["O", 0.2564, 0.61, 0.1016], ["O", 0.3912, 0.3324, 0.7404], ["O", 0.7171, 0.1693, 0.5039], ["O", 0.4127, 0.1766, 0.9012], ["O", 0.7526, 0.0829, 0.074], ["O", 0.1463, 0.607, 0.9178], ["Hf", 0.6078, 0.3473, 0.1119], ["Hf", 0.1036, 0.449, 0.8125], ["O", 0.6961, 0.8552, 0.4366], ["O", 0.228, 0.3668, 0.9266], ["Hf", 0.0818, 0.5573, 0.0947], ["O", 0.7041, 0.8979, 0.9266], ["O", 0.959, 0.2254, 0.5526], ["O", 0.1952, 0.0652, 0.9788], ["O", 0.4245, 0.6666, 0.9626], ["Al", 0.2725, 0.695, 0.9487], ["Hf", 0.3978, 0.8662, 0.2677], ["O", 0.9432, 0.401, 0.3617], ["Al", 0.1017, 0.1566, 0.6487], ["O", 0.8414, 0.7182, 0.8539], ["O", 0.6806, 0.0569, 0.3168], ["O", 0.5242, 0.9543, 0.1322], ["O", 0.9445, 0.4306, 0.7137], ["O", 0.8936, 0.5151, 0.17], ["O", 0.2863, 0.2034, 0.5773], ["O", 0.7546, 0.3917, 0.0301], ["O", 0.1281, 0.0481, 0.5252], ["O", 0.9831, 0.4736, 0.9552], ["Hf", 0.1051, 0.9522, 0.0971], ["Hf", 0.3228, 0.0869, 0.4448], ["Hf", 0.9259, 0.5803, 0.3459], ["Hf", 0.1448, 0.7758, 0.3735], ["O", 0.9353, 0.2526, 0.0432], ["O", 0.1023, 0.3752, 0.16], ["Al", 0.4323, 0.8094, 0.7006], ["Hf", 0.2458, 0.3201, 0.2696], ["O", 0.0924, 0.8781, 0.7669], ["Al", 0.2093, 0.6857, 0.671], ["O", 0.468, 0.9848, 0.379], ["Al", 0.7586, 0.1857, 0.3552], ["O", 0.1765, 0.8222, 0.9824], ["O", 0.9193, 0.5499, 0.5274], ["O", 0.7743, 0.2341, 0.7815], ["Al", 0.8122, 0.948, 0.0338], ["Hf", 0.0182, 0.7591, 0.886], ["O", 0.8738, 0.8169, 0.6594], ["Hf", 0.808, 0.5901, 0.9975], ["O", 0.0521, 0.9032, 0.2664], ["O", 0.664, 0.6773, 0.0243], ["O", 0.0687, 0.1098, 0.1625], ["O", 0.7045, 0.6735, 0.6405], ["O", 0.3807, 0.4427, 0.252], ["O", 0.8038, 0.8703, 0.1702], ["O", 0.4705, 0.4117, 0.006], ["Hf", 0.6113, 0.0105, 0.4965], ["O", 0.194, 0.1672, 0.346], ["O", 0.3969, 0.932, 0.9469], ["O", 0.2851, 0.2258, 0.1212], ["Hf", 0.2425, 0.9442, 0.8412], ["Hf", 0.5454, 0.8082, 0.9943], ["Al", 0.6342, 0.0632, 0.1665], ["O", 0.5931, 0.5116, 0.1862], ["O", 0.2205, 0.5269, 0.6839], ["O", 0.4762, 0.7352, 0.1707], ["Hf", 0.384, 0.1421, 0.7176], ["O", 0.7638, 0.6519, 0.3332], ["O", 0.5327, 0.1822, 0.1276], ["O", 0.3615, 0.7046, 0.5996], ["O", 0.5461, 0.7891, 0.8097], ["Hf", 0.7124, 0.8392, 0.7543]]}, "structure_after_r2scan": {"lattice_angstrom": [[11.454, 0.076, -0.234], [0.076, 11.121, -0.034], [-0.234, -0.034, 11.258]], "sites_fractional": [["O", 0.7253, 0.2944, 0.2446], ["O", 0.2928, 0.9534, 0.1639], ["O", 0.1297, 0.3233, 0.6632], ["Hf", 0.3865, 0.0779, 0.0609], ["Al", 0.3714, 0.3356, 0.9053], ["O", 0.4817, 0.1043, 0.5782], ["O", 0.9757, 0.0526, 0.6901], ["Hf", 0.8902, 0.3348, 0.1871], ["Hf", 0.0056, 0.8932, 0.5956], ["O", 0.5436, 0.66, 0.4197], ["Al", 0.4, 0.6332, 0.4635], ["O", 0.7824, 0.5024, 0.8385], ["O", 0.96, 0.9288, 0.9843], ["Al", 0.4683, 0.3873, 0.3867], ["Hf", 0.4263, 0.5687, 0.122], ["Al", 0.6372, 0.5597, 0.3333], ["Hf", 0.8543, 0.5936, 0.6963], ["O", 0.1421, 0.7623, 0.5524], ["Hf", 0.8238, 0.86, 0.3378], ["O", 0.0347, 0.2698, 0.8538], ["O", 0.3683, 0.9572, 0.7141], ["O", 0.3163, 0.7024, 0.3488], ["Hf", 0.2832, 0.387, 0.5954], ["Hf", 0.0434, 0.0746, 0.3494], ["O", 0.9696, 0.6907, 0.0417], ["O", 0.5488, 0.857, 0.5983], ["O", 0.2104, 0.1064, 0.7542], ["Al", 0.6269, 0.7443, 0.5231], ["O", 0.397, 0.249, 0.3771], ["Hf", 0.0074, 0.3902, 0.5296], ["O", 0.963, 0.7619, 0.4084], ["O", 0.9089, 0.1832, 0.3038], ["O", 0.7197, 0.9985, 0.6614], ["O", 0.0178, 0.6317, 0.7479], ["O", 0.396, 0.4789, 0.4952], ["Hf", 0.8677, 0.3359, 0.8833], ["Hf", 0.8272, 0.1404, 0.646], ["O", 0.6109, 0.4271, 0.4068], ["O", 0.2695, 0.9164, 0.3912], ["O", 0.0859, 0.6292, 0.2712], ["O", 0.1688, 0.3968, 0.4443], ["O", 0.9118, 0.9837, 0.4431], ["O", 0.2951, 0.7567, 0.7944], ["Hf", 0.1162, 0.2361, 0.0175], ["O", 0.2561, 0.6154, 0.104], ["O", 0.3845, 0.336, 0.7466], ["O", 0.719, 0.1729, 0.4999], ["O", 0.407, 0.1767, 0.9062], ["O", 0.7489, 0.0899, 0.0743], ["O", 0.1476, 0.6085, 0.9157], ["Hf", 0.6105, 0.3458, 0.1073], ["Hf", 0.0959, 0.4525, 0.8086], ["O", 0.6884, 0.8557, 0.4394], ["O", 0.2231, 0.3693, 0.9285], ["Hf", 0.0852, 0.5591, 0.0934], ["O", 0.7025, 0.9015, 0.9286], ["O", 0.9608, 0.2219, 0.5461], ["O", 0.193, 0.0653, 0.9778], ["O", 0.4229, 0.6658, 0.9679], ["Al", 0.2722, 0.696, 0.9494], ["Hf", 0.4009, 0.8638, 0.2721], ["O", 0.9418, 0.4049, 0.3567], ["Al", 0.0972, 0.1527, 0.6461], ["O", 0.8341, 0.7203, 0.8536], ["O", 0.692, 0.0492, 0.3141], ["O", 0.5275, 0.9529, 0.1316], ["O", 0.9348, 0.4205, 0.7068], ["O", 0.8948, 0.5213, 0.1657], ["O", 0.2875, 0.2042, 0.5764], ["O", 0.7567, 0.3902, 0.0312], ["O", 0.1245, 0.0415, 0.5229], ["O", 0.9846, 0.4732, 0.9532], ["Hf", 0.1073, 0.9534, 0.0959], ["Hf", 0.3282, 0.0866, 0.446], ["Hf", 0.9256, 0.5874, 0.3432], ["Hf", 0.1497, 0.774, 0.3724], ["O", 0.9378, 0.2534, 0.0407], ["O", 0.1047, 0.3783, 0.1603], ["Al", 0.4373, 0.8133, 0.7022], ["Hf", 0.2455, 0.321, 0.2724], ["O", 0.0956, 0.868, 0.7593], ["Al", 0.2301, 0.6882, 0.6649], ["O", 0.4739, 0.9942, 0.3739], ["Al", 0.7653, 0.1832, 0.3532], ["O", 0.1757, 0.8247, 0.9777], ["O", 0.9173, 0.5531, 0.5243], ["O", 0.7755, 0.2269, 0.7814], ["Al", 0.8138, 0.9544, 0.0335], ["Hf", 0.0139, 0.7599, 0.8801], ["O", 0.8743, 0.8131, 0.6612], ["Hf", 0.811, 0.5928, 0.9964], ["O", 0.0685, 0.9063, 0.2671], ["O", 0.6675, 0.6764, 0.0284], ["O", 0.0711, 0.1125, 0.1609], ["O", 0.6978, 0.6747, 0.6422], ["O", 0.3789, 0.4444, 0.2591], ["O", 0.8112, 0.8738, 0.1689], ["O", 0.4656, 0.412, 0.0093], ["Hf", 0.6115, 0.0167, 0.499], ["O", 0.195, 0.1667, 0.3485], ["O", 0.3932, 0.93, 0.9484], ["O", 0.2848, 0.2253, 0.1249], ["Hf", 0.2404, 0.9444, 0.8392], ["Hf", 0.5458, 0.8058, 0.9972], ["Al", 0.6355, 0.063, 0.1649], ["O", 0.5909, 0.506, 0.1897], ["O", 0.2138, 0.5318, 0.682], ["O", 0.4811, 0.7328, 0.1766], ["Hf", 0.3819, 0.1432, 0.7206], ["O", 0.7613, 0.6524, 0.3321], ["O", 0.5317, 0.1833, 0.1314], ["O", 0.3715, 0.7037, 0.5986], ["O", 0.5489, 0.7872, 0.8124], ["Hf", 0.7124, 0.839, 0.7587]]}, "run_times": ["r²SCAN and HSE06 on the channel in our DFT code, 2 runs (3 to 12 atoms): 8 to 30 s each on 16 vCPUs (AMD EPYC, Intel Xeon).", "melt, quench and vibrations of the glass with PET-MAD, 6 runs (114 atoms): 2,317 to 2,909 s each on 4 vCPUs (AMD EPYC).", "r²SCAN relaxation of the glass in our DFT code, 6 runs (114 atoms): 196 to 564 s each on 16 vCPUs (AMD EPYC, Intel Xeon).", "levels of the glass in our DFT code, once with HSE06 and twice with dielectric-dependent PBE0, 6 runs (114 atoms): 466 to 752 s each on 16 vCPUs (AMD EPYC).", "melt and quench of the film with PET-MAD, 16 runs (126 atoms): 945 to 2,497 s each on 4 vCPUs (AMD EPYC, Intel Xeon).", "relaxation of the sheet on the film with PET-MAD and D3, 16 runs (162 atoms): 515 to 1,182 s each on 4 vCPUs (AMD EPYC).", "r²SCAN+rVV10 relaxation of the stack in our DFT code, 16 runs (162 atoms): 81 to 171 s each on 16 vCPUs (AMD EPYC, Intel Xeon)."]}